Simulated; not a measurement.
{"formula": "BaMnSe2", "space_group": "P2_1/c", "property": "band gap and magnetic moments under pressure", "method": {"name": "r²SCAN+rVV10, from cells of slightly less and more volume with the shape and atoms relaxed, at 0 K", "program": "dft", "known_error": "In our tests of r²SCAN on nine mostly stiff crystals without moments, the gap's dE/d ln V was on average 1.0 eV from the measured one and its dE/dP 7 meV per GPa, though a soft crystal's error per GPa can be many times that, and those tests say nothing of a magnet's slopes."}, "notes": ["The remaining notes are on the crystal's structure and ground state.", "Without a U, the gap in r²SCAN+rVV10 of a compound with moments on an open d shell can be several times too narrow.", "r²SCAN+rVV10 can choose the wrong magnetic order, or give one to a crystal that really has none."], "values": {"gap_slope_with_pressure_meV_per_GPa": -83.8, "gap_slope_with_log_volume_eV": 3.3, "least_direct_gap_slope_with_log_volume_eV": 2.95, "log_moment_slope_with_log_volume": 0.12, "hydrostatic_bulk_modulus_GPa": 39.4}, "structure": {"cell": {"a": 7.527, "b": 8.22, "c": 7.559, "beta": 98.24}, "sites": [["Ba", "4e", 0.1866, 0.0783, 0.3025], ["Mn", "4e", 0.338, 0.674, 0.2777], ["Se", "4e", 0.125, 0.7287, 0.5037], ["Se", "4e", 0.4177, 0.1122, 0.7152]], "relaxed_in": "r²SCAN+rVV10", "starting_structure": "a calculated one from the Alexandria database"}, "ground_state": {"method": "r²SCAN+rVV10", "program": "dft", "energy_above_hull_meV_per_atom": 41, "band_gap_eV": 2.01, "magnetic_order": "antiferromagnetic"}, "notes_on_the_results": {"notes": ["With 2% less and more volume (steps of 0.02 in ln V), and the shape and atoms relaxed, in the same magnetic order, the pressure changes by +0.81 and −0.76 GPa, which is a bulk modulus of 39.4 GPa. Each 1% of volume changes a by 0.39%, b by 0.10% and c by 0.51%, and the angles too.", "The r²SCAN+rVV10 gap changes by −68 meV when squeezed and by +64 meV when stretched, so dE/d ln V is 3.30 eV and dE/dP is −83.8 meV per GPa.", "The least direct gap changes by −61 meV when squeezed and by +57 meV when stretched, so its dE/d ln V is 2.95 eV and its dE/dP is −74.9 meV per GPa.", "The integral of the spin density's size, which is 1.18 μB per atom, changes by −0.25% when squeezed and by +0.24% when stretched, so d ln m/d ln V is 0.12."]}, "run_times": {"this_property": ["r²SCAN+rVV10 relaxation in a fixed cell, 7 runs (16 atoms, 90 k-points, spin-polarised): from 66 s (2 steps) to 3.0 min (4 steps) on 16 vCPUs (Intel Xeon), summing to 14 min.", "r²SCAN+rVV10 single point with band energies, 3 runs (16 atoms, 90 k-points, spin-polarised): from 66 s (bands at 45 k-points) to 78 s (bands at 59 k-points) on 16 vCPUs (Intel Xeon), summing to 3.7 min.", "Together these used 4.8 vCPU-hours."]}}